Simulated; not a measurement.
{"formula": "DyVO4", "space_group": "I4_1/amd", "property": "relaxed structure and ground state", "method": {"name": "PBE+D3", "program": "our DFT code", "in_general": "The crystal is relaxed with density functional theory in our DFT code, a plane-wave PAW code, using PBE+D3, with spin. That is PBE, a GGA functional, with the D3(BJ) correction for dispersion forces. DFT starts from a learned potential's guess (PET-MAD or PET-OMat) where that lies near the starting structure, and from the starting structure too where the guess goes far. A few collinear magnetic orders are tried wherever a moment survives, and the relaxation keeps the starting symmetry unless such an order lowers it. All this is at 0 K, for perfectly ordered crystals, without zero-point energy, spin–orbit coupling or a Hubbard U.", "caveats": ["Holding 4f in the core can leave false steps in formation energy against La and Lu, which keep it in the valence. We haven't measured them in PBE+D3. A frozen 4f shell overstates the lanthanides' contraction. In our r²SCAN tests against measured cells, insulators' volumes were typically 2% too large with Pr or Nd and 1 to 2% too small with Dy to Tm, against 0.5% too large with Y, La or Lu.", "Our PAW files hold the 4f electrons of Dy in the core, as those of a trivalent ion, so its 4f moments and levels are left out unless a method treats that shell by name."]}, "notes": ["Dy is calculated as trivalent, with its 4f electrons held in the core, so their moment and levels are left out. Its PAW file is pslibrary's, regenerated by Quantum ESPRESSO 7.5's atomic code with an added f projector that was set by agreement with VASP.", "Holding 4f in the core can leave false steps in formation energy against La and Lu, which keep it in the valence. We haven't measured them in PBE+D3. A frozen 4f shell overstates the lanthanides' contraction. In our r²SCAN tests against measured cells, insulators' volumes were typically 2% too large with Pr or Nd and 1 to 2% too small with Dy to Tm, against 0.5% too large with Y, La or Lu."], "structure": {"origin_choice": 2, "cell": {"a": 7.14, "c": 6.283}, "sites": [["Dy", "4a", 0, 0.75, 0.125], ["V", "4b", 0, 0.25, 0.375], ["O", "16h", 0, 0.0653, 0.2008]], "relaxed_in": "PBE+D3", "starting_structure": "a measured one from the Crystallography Open Database", "before_relaxation": {"space_group": "I4_1/amd", "origin_choice": 2, "cell": {"a": 7.143, "c": 6.313}, "sites": [["Dy", "4a", 0, 0.75, 0.125], ["V", "4b", 0, 0.25, 0.375], ["O", "16h", 0, 0.065, 0.199]]}}, "values": {"volume_Å3_per_atom": 13.34, "density_g_per_cm3": 5.75, "formation_energy_eV_per_atom": -3.062, "band_gap_eV": 2.93, "least_direct_gap_eV": 2.93, "magnetic_order_without_4f_moments": "none"}, "measured": ["Measured at an unlisted temperature: a = 7.143 Å and c = 6.313 Å (Fuess and Kallel, Journal of Solid State Chemistry 5, 11, 1972; COD 1526060). The relaxed volume is 0.6% smaller. In the measured cell, the relaxed fractional coordinates put every atom within 0.02 Å of its measured place."], "notes_on_the_results": {"notes": ["Relaxed DyVO₄: space group I4_1/amd, 12 atoms in the primitive cell, 13.34 Å³ per atom, 5.75 g/cm³", "Neighbours: Dy has 8 O (4 at 2.30 and 4 at 2.43 Å) [distorted DyO₈ triangular dodecahedron]. V has 4 O at 1.71 Å [VO₄ tetrahedron, angles 101 to 114°]. O has 1 V at 1.71 Å and 2 Dy at 2.30 and 2.43 Å. The shortest Dy–V distance is 3.14 Å, Dy–Dy 3.90 Å and V–V 3.90 Å.", "Formation energy: −3.062 eV per atom, from hcp Dy (space group P6_3/mmc), bcc V (space group Im-3m) and O₂ molecules.", "Magnetism: no moments survive from a start with parallel spins. Dy's 4f moment is left out, since its 4f electrons are held in the core.", "Band gap (PBE+D3): 2.93 eV, direct, at Γ."]}, "run_times": {"this_calculation": ["Our DFT code, PBE+D3 single point, 2 runs (12 atoms): 6 s (256 k-points) and 9 s (4×4×4 k-mesh, spin-polarised) on 4 vCPUs (Intel Xeon).", "Our DFT code, PBE+D3 relaxation (12 atoms, 4×4×4 k-mesh, 7 steps): 19 s on 4 vCPUs (Intel Xeon).", "Our DFT code, PBE+D3 single point with band energies, 3 runs (12 atoms, 4×4×4 k-mesh): from 3 s (bands at 9 k-points) to 9 s (bands at 60 k-points) on 4 vCPUs, summing to 16 s.", "s-dftd3, D3 dispersion energies at several volumes (12 atoms): 1 s on 4 vCPUs (Intel Xeon).", "Together these used 3.4 vCPU-minutes."]}}